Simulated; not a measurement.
{"formula": "BiNiSbO6", "space_group": "P4_2nm", "property": "magnetic ordering temperature, exchange couplings and magnons", "method": {"name": "r²SCAN+U (U = 2.4 eV on Ni) fit to collinear orders' energies, with a classical Monte Carlo", "program": "The DFT code and UppASD 6.0.2", "known_error": "On oxides and fluorides with a U it was mostly too low, and came within a quarter of the measured ordering temperature for 7 of 9 in our first test but only 1 of 11 in a second, where it gave 0.1 to 2 times the measured one, and it was far too high for a ferromagnetic iodide."}, "notes": ["These values belong to the calculated collinear order, which may well not be the real one, and another order would have others.", "The couplings are from the energies of collinear orders, with the relaxed crystal held. 12 runs were made, in cells of up to 36 atoms. The k-meshes have 50 to 100 points.", "The Curie–Weiss temperature is much rougher than an ordering temperature, and can have the wrong sign where couplings compete.", "A coupling's neighbours are the number of such pairs that an atom of its first site has, on average.", "With the same couplings, quantum spins S would have mean-field and Curie–Weiss temperatures (S + 1)/S times as large as these classical ones.", "With a U the couplings and magnons may still be too strong. Classical spins order too low, which can hide that in the temperature.", "The values leave out spin–orbit coupling.", "The remaining notes are on the crystal's structure and ground state.", "In our tests on oxides of divalent Mn or Ni, the gap in r²SCAN with a U was mostly too narrow, by up to 1.8 eV.", "r²SCAN+U can choose the wrong magnetic order, or give one to a crystal that really has none."], "caution": "Some of these results are doubtful; see the notes after them.", "values": {"neel_temperature_K": 2.8, "mean_field_temperature_K": 33, "curie_weiss_temperature_K": -25, "model_keeps_the_order": null, "magnon_bandwidth_meV": null, "mean_spins_with_what_they_induce_μB": {"Ni": 2.0}, "chief_couplings": [{"pair": "Ni–Ni", "distance_Å": 4.75, "neighbours": 4, "spins": "half opposed", "J_meV": -0.07}, {"pair": "Ni–Ni", "distance_Å": 5.81, "neighbours": 8, "spins": "half opposed", "J_meV": 0.28}, {"pair": "Ni–Ni", "distance_Å": 6.71, "neighbours": 2, "spins": "opposed", "J_meV": -4.18}]}, "structure": {"cell": {"a": 4.747, "c": 9.491}, "sites": [["Bi", "2a", 0, 0, 0], ["Ni", "2a", 0, 0, 0.3317], ["Sb", "2a", 0, 0, 0.6653], ["O", "4c", 0.1871, 0.1871, 0.5035], ["O", "4c", 0.1943, 0.1943, 0.8246], ["O", "4c", 0.2021, 0.2021, 0.1684]], "relaxed_in": "r²SCAN+U (U = 2.4 eV on Ni)", "starting_structure": "a calculated one from the Alexandria database"}, "ground_state": {"method": "r²SCAN+U", "program": "dft", "energy_above_hull_meV_per_atom": 17, "magnetic_order": "antiferromagnetic"}, "notes_on_the_results": {"notes": ["They are fitted to E = −Σ J e·e over pairs of unit vectors, so a positive J favours parallel spins. There are 4 couplings, out to 6.7 Å, which take in those of longer bonds. The fit misses the energies by 0.05 meV per spin, where those energies span 9.6 meV per spin.", "All of one atom's couplings add up to: Ni +8.35 meV. In such a sum each counts as positive where it favours this order. In the model, parallel spins lie 7.4 meV per spin above this order, with the structure held.", "Cooled in UppASD, the model ends in a spiral or canted state, 0.04 meV per spin below this order. That gain is 0.9% of the cooled state's energy. In that state the Ni–Ni pairs at 5.81 Å that are opposed in this order have a mean cosine of +0.07, and the Ni–Ni pairs at 5.81 Å that are parallel in this order have a mean cosine of +0.07. The gain is under twice what the fit misses its own energies by, so it doesn't show which state is really lower.", "In a classical Monte Carlo (UppASD) the cooled state orders at 2.8 K, against 33 K in mean field. That state isn't the collinear order that was calculated, but is nearly level with it and has no net moment either, so its temperatures are taken for the crystal's. In one direction its order has next to no stiffness, since its layers or chains are hardly coupled or since couplings cancel, and a lone layer or chain of such spins never quite orders. So the Monte Carlo's figure is only an estimate: the temperature at which the order spreads across the finite sample that was simulated, or across one of its layers. Whether and where the real crystal orders would depend on its anisotropy and on quantum fluctuations, which are left out.", "The remaining notes are on the crystal's structure and ground state.", "The ground state's band edges weren't searched for again with spin–orbit coupling, so its gap with that may be too wide."]}, "run_times": {"this_property": ["r²SCAN+U single point, 10 runs (36 atoms, spin-polarised): from 16 s (75 k-points) to 40 s (54 k-points) on 16 vCPUs (AMD EPYC), summing to 4.3 min.", "r²SCAN+U single point, 2 runs (18 atoms, 100 k-points, spin-polarised): 35 to 42 s each on 4 vCPUs (AMD EPYC).", "UppASD, classical Heisenberg Monte Carlo temperature scan with the model's ground state (4 spins and 28 couplings per cell, supercells of some thousands of spins): 95 s on 16 vCPUs (AMD EPYC).", "Together these used 1.7 vCPU-hours."]}}